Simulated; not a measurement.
{"material": "amorphous Zr₀.₈Y₀.₂O₁.₉ on Si", "family": "amorphous insulators on silicon, germanium and other cubic channels", "design": {"channel": "Si", "host": "Zr", "guest": "Y", "share": 0.2, "nitrogen": 0}, "what": "one periodic stack of amorphous Zr₀.₈Y₀.₂O₁.₉ and Si(001), with two interfaces", "formula": "Y8Zr32O92Si88", "method": "A stack is periodic, with two abrupt interfaces on Si(001), and has no native oxide, interlayer, hydrogen or fixed charge. The insulator has just enough extra anions to take the electrons of the faces' cut bonds. The insulator was melted and quenched between the faces by the learned potential PET-MAD, with every mass set to 25 u, under restraints that keep the channel whole, its back bonds free of anions, the anions apart and the film unpolarised. Then r²SCAN relaxed it for up to about eight steps at one k-point, with the channel's inner planes held, and lined up the two sides by the potentials at their atoms. The insulator's edges are medians over 6 cells of the glass alone, which PET-MAD quenched and r²SCAN relaxed. They are from PBE0 with 1/ε∞ of exact exchange, in one snapshot of PET-MAD's zero-point and 300 K vibrations. The channel's edges are HSE06's at r²SCAN's lattice, with the valence edge raised as spin–orbit coupling raises r²SCAN's. The code is our DFT code, but for the channel's lattice and spin–orbit shift and the glass's ε∞, which are VASP's.", "check_against_measurements": {"summary": "This method failed its check, against internal photoemission from one group on 12 channels and photoemission from seven groups on silicon. Between channels, a change in the insulator's conduction edge over the channel's valence edge was 0.68 eV off (root mean square), where 0.5 was allowed and predicting no change gives 0.70. A change of insulator was 0.69 eV off for electrons, against 0.64, and 0.87 for holes, against 0.92. Without silica, both were about twice as far off as predicting no change. Against internal photoemission, the conduction edges of insulators other than silica lay 0.5 eV too low on silicon, on average, and 0.5 eV too high on germanium. Barriers for holes were 0.7 eV too high on average, and Al₂O₃'s and HfO₂'s on silicon 0.9 to 2.3 eV too high. Nine of the alloy channels weren't compared, SiGe among them. The channel's gap, which the barrier for electrons subtracts, is unchecked, as are the density, the permittivity and the bonds.", "properties": {}}, "caveats": ["The potential feels no long-range field, and it sets where the ions near the interface end up, and so the interface's dipole. Melting eight pairs again in r²SCAN moved their mean barriers by up to 0.7 eV, and the standard errors leave that out.", "A stack has a gap if r²SCAN gives it over 0.3 eV at its one k-point. The others are averaged in, and the mean is unsound if they are the majority.", "By our own rule, a cell is partly crystallised if its cations' strongest Bragg peak is over half a perfect crystal's. Glassy ones have 0.15 to 0.4 of it, and some lie between.", "The hybrid's gaps of these glasses can miss those of real films by about 2 eV either way. Silica's is 9.9 eV against a measured 8.9 (Afanas'ev and Stesmans, 2000)."], "why_null": "On silicon, melts by this potential put the conduction edges of Al₂O₃, AlN and ZrO₂ 0.9 to 1.7 eV below those from internal photoemission, so such melts' barriers are left null where the cations are mostly Al or mostly Zr.", "against_photoemission": "This very pair wasn't compared. In the check's ZrO₂ on Si, the insulator's conduction edge over the channel's valence edge is 0.57 eV below the median of 3 series of measurements (whose values span 1.0 eV), and the barrier for holes is 0.30 eV above the median of 3 series of measurements (whose values span 0.6 eV). This design may miss by another amount.", "this_stack": {"electron_barrier_ev": null, "hole_barrier_ev": null, "r2scan_gap_at_one_k_point_ev": 1.215}, "mean_of_all_stacks": {"electron_barrier_ev": null, "hole_barrier_ev": null, "percent_with_a_gap": 100.0}, "partly_crystallised": false, "strongest_bragg_peak_of_the_cations": 0.354, "mean_atom_of_the_channel_faces": {"bonds_to_insulator_anions": 2.0, "bonds_to_insulator_cations": 0.0, "bonds_along_the_face": 0.0, "share_with_under_four_bonds": 0.0}, "largest_force_left_ev_angstrom": 0.064, "quench_ps": 13.8, "structure_from_learned_potential": {"lattice_angstrom": [[10.88, 0.0, 0.0], [0.0, 10.88, 0.0], [0.0, 0.0, 30.926]], "sites_fractional": [["Si", 0.0239, 0.0159, 0.4381], ["Si", 0.2243, 0.2387, 0.4378], ["Si", 0.9844, 0.4737, 0.4402], ["Si", 0.2605, 0.7765, 0.4462], ["Si", 0.4866, 0.9705, 0.449], ["Si", 0.7628, 0.2802, 0.4425], ["Si", 0.5239, 0.5263, 0.4356], ["Si", 0.7255, 0.7374, 0.4389], ["Si", 0.1202, 0.3738, 0.3916], ["Si", 0.3838, 0.126, 0.4032], ["Si", 0.1319, 0.878, 0.3948], ["Si", 0.3661, 0.6296, 0.3995], ["Si", 0.6327, 0.3834, 0.3932], ["Si", 0.8648, 0.1219, 0.4005], ["Si", 0.6179, 0.8759, 0.396], ["Si", 0.878, 0.6277, 0.3997], ["Si", 0.9916, 0.2438, 0.352], ["Si", 0.2593, 0.0057, 0.3532], ["Si", 0.002, 0.7505, 0.3535], ["Si", 0.2501, 0.5026, 0.3523], ["Si", 0.5017, 0.25, 0.3542], ["Si", 0.7469, 0.9998, 0.3534], ["Si", 0.4937, 0.749, 0.3526], ["Si", 0.7574, 0.5074, 0.351], ["Si", 0.125, 0.125, 0.3078], ["Si", 0.375, 0.375, 0.3078], ["Si", 0.125, 0.625, 0.3078], ["Si", 0.375, 0.875, 0.3078], ["Si", 0.625, 0.125, 0.3078], ["Si", 0.875, 0.375, 0.3078], ["Si", 0.625, 0.625, 0.3078], ["Si", 0.875, 0.875, 0.3078], ["Si", 0.0, 0.0, 0.2638], ["Si", 0.25, 0.25, 0.2638], ["Si", 0.0, 0.5, 0.2638], ["Si", 0.25, 0.75, 0.2638], ["Si", 0.5, 0.0, 0.2638], ["Si", 0.75, 0.25, 0.2638], ["Si", 0.5, 0.5, 0.2638], ["Si", 0.75, 0.75, 0.2638], ["Si", 0.125, 0.375, 0.2199], ["Si", 0.375, 0.125, 0.2199], ["Si", 0.125, 0.875, 0.2199], ["Si", 0.375, 0.625, 0.2199], ["Si", 0.625, 0.375, 0.2199], ["Si", 0.875, 0.125, 0.2199], ["Si", 0.625, 0.875, 0.2199], ["Si", 0.875, 0.625, 0.2199], ["Si", 0.0, 0.25, 0.1759], ["Si", 0.25, 0.0, 0.1759], ["Si", 0.0, 0.75, 0.1759], ["Si", 0.25, 0.5, 0.1759], ["Si", 0.5, 0.25, 0.1759], ["Si", 0.75, 0.0, 0.1759], ["Si", 0.5, 0.75, 0.1759], ["Si", 0.75, 0.5, 0.1759], ["Si", 0.125, 0.125, 0.1319], ["Si", 0.375, 0.375, 0.1319], ["Si", 0.125, 0.625, 0.1319], ["Si", 0.375, 0.875, 0.1319], ["Si", 0.625, 0.125, 0.1319], ["Si", 0.875, 0.375, 0.1319], ["Si", 0.625, 0.625, 0.1319], ["Si", 0.875, 0.875, 0.1319], ["Si", 0.9988, 0.0001, 0.0858], ["Si", 0.2543, 0.2476, 0.0893], ["Si", 0.9976, 0.5002, 0.0877], ["Si", 0.2527, 0.7524, 0.0872], ["Si", 0.5055, 0.9932, 0.0867], ["Si", 0.7557, 0.2467, 0.0867], ["Si", 0.4998, 0.4982, 0.0893], ["Si", 0.758, 0.7471, 0.0862], ["Si", 0.1281, 0.3736, 0.048], ["Si", 0.3759, 0.1204, 0.045], ["Si", 0.1265, 0.8754, 0.0417], ["Si", 0.3843, 0.6274, 0.0451], ["Si", 0.6243, 0.3735, 0.0461], ["Si", 0.882, 0.128, 0.0386], ["Si", 0.6408, 0.8748, 0.0414], ["Si", 0.8802, 0.6222, 0.039], ["Si", 0.0296, 0.2452, 0.9978], ["Si", 0.2269, 0.0287, 0.0], ["Si", 0.036, 0.7246, 0.9962], ["Si", 0.2411, 0.5106, 0.0066], ["Si", 0.5251, 0.2217, 0.0039], ["Si", 0.7414, 0.0194, 0.9927], ["Si", 0.5327, 0.7281, 0.0015], ["Si", 0.7269, 0.5103, 0.0001], ["Y", 0.1286, 0.0371, 0.7595], ["O", 0.7543, 0.7211, 0.5736], ["Zr", 0.7177, 0.5539, 0.853], ["O", 0.4765, 0.7989, 0.9605], ["Zr", 0.9783, 0.4129, 0.7788], ["O", 0.7626, 0.3633, 0.8759], ["O", 0.2295, 0.2742, 0.8873], ["O", 0.2876, 0.0632, 0.7059], ["O", 0.5191, 0.6905, 0.6373], ["O", 0.2966, 0.9339, 0.56], ["O", 0.8176, 0.1488, 0.6384], ["Zr", 0.2562, 0.4316, 0.7214], ["O", 0.5274, 0.7234, 0.5526], ["Zr", 0.4283, 0.0738, 0.5565], ["O", 0.5141, 0.7577, 0.7313], ["O", 0.4856, 0.4562, 0.5781], ["O", 0.0848, 0.3336, 0.705], ["O", 0.8141, 0.0825, 0.7242], ["Zr", 0.1125, 0.9043, 0.5352], ["O", 0.1383, 0.6145, 0.9926], ["O", 0.2884, 0.9906, 0.9532], ["Zr", 0.941, 0.2145, 0.6901], ["O", 0.9842, 0.8951, 0.7624], ["O", 0.4796, 0.4629, 0.48], ["Zr", 0.4409, 0.1676, 0.7302], ["O", 0.8928, 0.3799, 0.6497], ["Y", 0.8864, 0.7214, 0.7874], ["O", 0.3054, 0.6552, 0.9158], ["O", 0.837, 0.326, 0.7374], ["O", 0.2781, 0.8453, 0.6507], ["O", 0.9925, 0.0948, 0.8853], ["O", 0.7795, 0.7967, 0.7314], ["O", 0.894, 0.2558, 0.5606], ["O", 0.5488, 0.9232, 0.6753], ["O", 0.6313, 0.1224, 0.9898], ["O", 0.3332, 0.2771, 0.771], ["O", 0.0586, 0.2056, 0.6303], ["O", 0.111, 0.1371, 0.4505], ["O", 0.4351, 0.2237, 0.5241], ["Y", 0.1975, 0.0477, 0.6403], ["O", 0.0118, 0.7836, 0.6696], ["O", 0.3532, 0.1475, 0.6099], ["O", 0.2336, 0.3088, 0.4829], ["O", 0.2192, 0.4906, 0.6573], ["Zr", 0.8472, 0.9937, 0.8806], ["O", 0.3192, 0.4899, 0.842], ["O", 0.0032, 0.3608, 0.8486], ["O", 0.4227, 0.9611, 0.8789], ["O", 0.3755, 0.3173, 0.6924], ["Zr", 0.2575, 0.4863, 0.9035], ["O", 0.6519, 0.4289, 0.6421], ["O", 0.2199, 0.0699, 0.8244], ["O", 0.6818, 0.266, 0.4857], ["Zr", 0.1697, 0.6825, 0.6557], ["O", 0.7565, 0.4264, 0.9572], ["O", 0.9074, 0.8337, 0.8586], ["O", 0.6261, 0.6289, 0.4506], ["O", 0.8918, 0.3569, 0.4562], ["Zr", 0.9257, 0.4267, 0.9059], ["O", 0.6843, 0.7015, 0.8153], ["O", 0.0384, 0.0523, 0.6939], ["O", 0.0374, 0.9338, 0.6021], ["O", 0.779, 0.9904, 0.9425], ["Zr", 0.077, 0.4013, 0.6293], ["Zr", 0.6466, 0.0406, 0.6381], ["Y", 0.4691, 0.3132, 0.6313], ["Y", 0.3709, 0.1499, 0.9067], ["O", 0.1983, 0.8378, 0.8732], ["O", 0.7139, 0.4454, 0.5571], ["O", 0.5386, 0.9816, 0.4995], ["Zr", 0.3449, 0.9235, 0.819], ["O", 0.3975, 0.733, 0.8121], ["O", 0.4933, 0.2712, 0.868], ["Zr", 0.7607, 0.3183, 0.6016], ["O", 0.1508, 0.4756, 0.7747], ["O", 0.1251, 0.403, 0.5681], ["O", 0.8592, 0.597, 0.8937], ["O", 0.0115, 0.7544, 0.5528], ["O", 0.131, 0.1375, 0.9855], ["O", 0.4826, 0.2615, 0.9546], ["O", 0.8546, 0.5185, 0.8089], ["O", 0.2013, 0.7522, 0.4946], ["Zr", 0.2366, 0.6523, 0.7874], ["Zr", 0.0482, 0.7271, 0.8837], ["O", 0.654, 0.5785, 0.7241], ["O", 0.0086, 0.9398, 0.483], ["Zr", 0.7582, 0.1762, 0.7756], ["Y", 0.1319, 0.5965, 0.5416], ["Zr", 0.6691, 0.8584, 0.5382], ["O", 0.0808, 0.0954, 0.5441], ["O", 0.3688, 0.8779, 0.4552], ["Zr", 0.9091, 0.7596, 0.6099], ["O", 0.571, 0.5154, 0.8957], ["O", 0.5909, 0.4707, 0.8081], ["Zr", 0.6126, 0.3568, 0.9133], ["O", 0.544, 0.9505, 0.5882], ["O", 0.9312, 0.5585, 0.732], ["Zr", 0.0963, 0.1993, 0.849], ["O", 0.9906, 0.3173, 0.9541], ["O", 0.0754, 0.6745, 0.8188], ["O", 0.2318, 0.6546, 0.7181], ["O", 0.3883, 0.5214, 0.762], ["Zr", 0.6484, 0.7609, 0.6855], ["O", 0.5598, 0.1664, 0.6763], ["O", 0.6113, 0.2038, 0.5906], ["O", 0.0458, 0.5023, 0.4869], ["Zr", 0.9057, 0.9106, 0.7053], ["Zr", 0.9322, 0.0875, 0.5855], ["Zr", 0.5422, 0.6344, 0.7771], ["O", 0.2316, 0.8537, 0.7706], ["Zr", 0.435, 0.3733, 0.8141], ["Zr", 0.3404, 0.8335, 0.9186], ["O", 0.26, 0.6753, 0.5926], ["Zr", 0.7944, 0.5011, 0.6955], ["O", 0.0163, 0.7745, 0.9475], ["O", 0.5864, 0.2209, 0.7701], ["O", 0.0145, 0.204, 0.7847], ["Zr", 0.625, 0.5819, 0.5948], ["O", 0.0842, 0.5397, 0.9022], ["O", 0.77, 0.0797, 0.8305], ["Y", 0.3676, 0.8723, 0.7143], ["O", 0.7796, 0.8899, 0.6506], ["O", 0.752, 0.8092, 0.4839], ["O", 0.7906, 0.9774, 0.5669], ["O", 0.2934, 0.4354, 0.9653], ["Y", 0.0577, 0.2862, 0.5145], ["O", 0.6289, 0.6193, 0.9866], ["O", 0.0276, 0.5957, 0.6172], ["O", 0.4354, 0.004, 0.7706], ["Zr", 0.5541, 0.3581, 0.5239], ["O", 0.7765, 0.6403, 0.6497], ["Zr", 0.4038, 0.7873, 0.5955]]}, "structure_after_r2scan": {"lattice_angstrom": [[10.88, 0.0, 0.0], [0.0, 10.88, 0.0], [0.0, 0.0, 30.926]], "sites_fractional": [["Si", 0.0217, 0.0165, 0.437], ["Si", 0.2222, 0.2385, 0.4374], ["Si", 0.9827, 0.4729, 0.4392], ["Si", 0.2578, 0.7773, 0.4449], ["Si", 0.4833, 0.9696, 0.4478], ["Si", 0.7611, 0.2803, 0.4411], ["Si", 0.5234, 0.5261, 0.435], ["Si", 0.7232, 0.7362, 0.4384], ["Si", 0.1195, 0.3732, 0.3914], ["Si", 0.3828, 0.1266, 0.4035], ["Si", 0.1296, 0.8785, 0.3942], ["Si", 0.3642, 0.6287, 0.3998], ["Si", 0.631, 0.3839, 0.3926], ["Si", 0.8621, 0.1213, 0.4003], ["Si", 0.6163, 0.8749, 0.3959], ["Si", 0.8772, 0.6283, 0.4], ["Si", 0.9908, 0.2432, 0.3518], ["Si", 0.2591, 0.0055, 0.353], ["Si", 0.0011, 0.75, 0.353], ["Si", 0.2494, 0.5017, 0.352], ["Si", 0.501, 0.2496, 0.3538], ["Si", 0.7457, 0.9985, 0.3528], ["Si", 0.4924, 0.7478, 0.3524], ["Si", 0.7571, 0.5073, 0.3508], ["Si", 0.125, 0.125, 0.3078], ["Si", 0.375, 0.375, 0.3078], ["Si", 0.125, 0.625, 0.3078], ["Si", 0.375, 0.875, 0.3078], ["Si", 0.625, 0.125, 0.3078], ["Si", 0.875, 0.375, 0.3078], ["Si", 0.625, 0.625, 0.3078], ["Si", 0.875, 0.875, 0.3078], ["Si", 0.0, 0.0, 0.2638], ["Si", 0.25, 0.25, 0.2638], ["Si", 0.0, 0.5, 0.2638], ["Si", 0.25, 0.75, 0.2638], ["Si", 0.5, 0.0, 0.2638], ["Si", 0.75, 0.25, 0.2638], ["Si", 0.5, 0.5, 0.2638], ["Si", 0.75, 0.75, 0.2638], ["Si", 0.125, 0.375, 0.2199], ["Si", 0.375, 0.125, 0.2199], ["Si", 0.125, 0.875, 0.2199], ["Si", 0.375, 0.625, 0.2199], ["Si", 0.625, 0.375, 0.2199], ["Si", 0.875, 0.125, 0.2199], ["Si", 0.625, 0.875, 0.2199], ["Si", 0.875, 0.625, 0.2199], ["Si", 0.0, 0.25, 0.1759], ["Si", 0.25, 0.0, 0.1759], ["Si", 0.0, 0.75, 0.1759], ["Si", 0.25, 0.5, 0.1759], ["Si", 0.5, 0.25, 0.1759], ["Si", 0.75, 0.0, 0.1759], ["Si", 0.5, 0.75, 0.1759], ["Si", 0.75, 0.5, 0.1759], ["Si", 0.125, 0.125, 0.1319], ["Si", 0.375, 0.375, 0.1319], ["Si", 0.125, 0.625, 0.1319], ["Si", 0.375, 0.875, 0.1319], ["Si", 0.625, 0.125, 0.1319], ["Si", 0.875, 0.375, 0.1319], ["Si", 0.625, 0.625, 0.1319], ["Si", 0.875, 0.875, 0.1319], ["Si", 0.9981, 0.0003, 0.086], ["Si", 0.2529, 0.2487, 0.0891], ["Si", 0.9982, 0.4999, 0.0871], ["Si", 0.2516, 0.7527, 0.0874], ["Si", 0.5052, 0.9925, 0.0867], ["Si", 0.7543, 0.2464, 0.0868], ["Si", 0.4994, 0.4979, 0.0894], ["Si", 0.7558, 0.7476, 0.0853], ["Si", 0.1283, 0.3735, 0.0464], ["Si", 0.3742, 0.1193, 0.0454], ["Si", 0.1241, 0.8747, 0.0417], ["Si", 0.3821, 0.627, 0.0456], ["Si", 0.6209, 0.3708, 0.0459], ["Si", 0.8799, 0.1271, 0.0386], ["Si", 0.6355, 0.8734, 0.0395], ["Si", 0.8783, 0.6208, 0.0381], ["Si", 0.027, 0.2427, 0.9979], ["Si", 0.2247, 0.0282, 0.0008], ["Si", 0.0336, 0.7252, 0.9956], ["Si", 0.2407, 0.5139, 0.0059], ["Si", 0.5213, 0.2191, 0.0035], ["Si", 0.7386, 0.0197, 0.993], ["Si", 0.5276, 0.7225, 0.0003], ["Si", 0.7233, 0.507, 0.0003], ["Y", 0.1273, 0.0387, 0.7578], ["O", 0.7506, 0.7221, 0.5731], ["Zr", 0.7081, 0.5544, 0.8535], ["O", 0.4657, 0.7775, 0.9567], ["Zr", 0.9696, 0.4157, 0.7793], ["O", 0.7468, 0.3607, 0.8753], ["O", 0.2172, 0.2792, 0.8866], ["O", 0.2849, 0.0662, 0.7038], ["O", 0.5167, 0.6905, 0.6367], ["O", 0.2902, 0.934, 0.5602], ["O", 0.8123, 0.1484, 0.6378], ["Zr", 0.2497, 0.4299, 0.7203], ["O", 0.5231, 0.7236, 0.5522], ["Zr", 0.4237, 0.0743, 0.5556], ["O", 0.5107, 0.7581, 0.7305], ["O", 0.4832, 0.4561, 0.5768], ["O", 0.0847, 0.3288, 0.7026], ["O", 0.8127, 0.08, 0.7234], ["Zr", 0.1063, 0.9025, 0.5338], ["O", 0.1369, 0.6159, 0.9915], ["O", 0.2858, 0.9872, 0.9536], ["Zr", 0.9378, 0.2126, 0.6892], ["O", 0.982, 0.8961, 0.7619], ["O", 0.478, 0.461, 0.4794], ["Zr", 0.4401, 0.1698, 0.7301], ["O", 0.8883, 0.3781, 0.6493], ["Y", 0.8824, 0.7282, 0.7904], ["O", 0.2537, 0.668, 0.9099], ["O", 0.8335, 0.3248, 0.737], ["O", 0.2754, 0.8431, 0.6506], ["O", 0.9922, 0.0876, 0.8848], ["O", 0.7771, 0.7952, 0.7315], ["O", 0.8901, 0.2571, 0.5601], ["O", 0.5477, 0.922, 0.6747], ["O", 0.6291, 0.1234, 0.9875], ["O", 0.331, 0.278, 0.7705], ["O", 0.0525, 0.2024, 0.6289], ["O", 0.1092, 0.1365, 0.4506], ["O", 0.4342, 0.2201, 0.5215], ["Y", 0.193, 0.0461, 0.6385], ["O", 0.0096, 0.782, 0.6687], ["O", 0.3463, 0.1509, 0.608], ["O", 0.231, 0.3086, 0.4828], ["O", 0.2158, 0.4877, 0.6556], ["Zr", 0.848, 0.9842, 0.8814], ["O", 0.313, 0.4943, 0.8427], ["O", 0.9855, 0.3549, 0.848], ["O", 0.4176, 0.9638, 0.8787], ["O", 0.3791, 0.324, 0.6928], ["Zr", 0.2402, 0.4811, 0.9023], ["O", 0.6474, 0.4276, 0.6415], ["O", 0.2149, 0.0762, 0.8225], ["O", 0.6816, 0.266, 0.485], ["Zr", 0.1669, 0.6799, 0.6549], ["O", 0.7491, 0.4216, 0.957], ["O", 0.9125, 0.827, 0.8588], ["O", 0.6251, 0.6276, 0.4514], ["O", 0.89, 0.3563, 0.4551], ["Zr", 0.9089, 0.422, 0.9072], ["O", 0.6767, 0.7032, 0.8157], ["O", 0.0352, 0.0498, 0.6924], ["O", 0.0294, 0.9325, 0.601], ["O", 0.779, 0.9873, 0.9431], ["Zr", 0.0723, 0.3996, 0.6281], ["Zr", 0.643, 0.0394, 0.6371], ["Y", 0.4638, 0.315, 0.6305], ["Y", 0.3597, 0.151, 0.9062], ["O", 0.1996, 0.8543, 0.8683], ["O", 0.7119, 0.4469, 0.5568], ["O", 0.5353, 0.98, 0.4988], ["Zr", 0.3368, 0.9249, 0.8192], ["O", 0.3935, 0.7348, 0.8111], ["O", 0.4804, 0.2743, 0.8682], ["Zr", 0.7557, 0.318, 0.601], ["O", 0.1442, 0.471, 0.7744], ["O", 0.1214, 0.4023, 0.5673], ["O", 0.8393, 0.5895, 0.8965], ["O", 0.0073, 0.7514, 0.5522], ["O", 0.1313, 0.1378, 0.9844], ["O", 0.4718, 0.2571, 0.9543], ["O", 0.8507, 0.5255, 0.8097], ["O", 0.1969, 0.7517, 0.4934], ["Zr", 0.2337, 0.6516, 0.7861], ["Zr", 0.0655, 0.7251, 0.8845], ["O", 0.6484, 0.5775, 0.7233], ["O", 0.0045, 0.9395, 0.4819], ["Zr", 0.7615, 0.1696, 0.7761], ["Y", 0.13, 0.595, 0.5402], ["Zr", 0.6645, 0.8594, 0.5369], ["O", 0.0748, 0.0939, 0.5432], ["O", 0.3647, 0.879, 0.4555], ["Zr", 0.9054, 0.7559, 0.6092], ["O", 0.559, 0.5177, 0.8954], ["O", 0.5838, 0.4705, 0.8075], ["Zr", 0.5999, 0.3596, 0.9144], ["O", 0.5367, 0.9501, 0.588], ["O", 0.9256, 0.5553, 0.7316], ["Zr", 0.0855, 0.1986, 0.848], ["O", 0.9841, 0.3125, 0.9539], ["O", 0.0762, 0.6725, 0.8191], ["O", 0.2242, 0.6474, 0.7173], ["O", 0.3819, 0.5226, 0.7625], ["Zr", 0.6465, 0.7593, 0.6849], ["O", 0.5541, 0.1643, 0.6745], ["O", 0.606, 0.205, 0.5893], ["O", 0.0426, 0.5011, 0.4864], ["Zr", 0.9035, 0.9074, 0.7046], ["Zr", 0.9271, 0.0875, 0.5844], ["Zr", 0.5381, 0.6354, 0.7763], ["O", 0.2284, 0.8538, 0.7688], ["Zr", 0.4269, 0.3768, 0.8144], ["Zr", 0.3337, 0.8359, 0.9178], ["O", 0.2574, 0.6738, 0.592], ["Zr", 0.789, 0.4978, 0.6953], ["O", 0.0163, 0.7765, 0.9464], ["O", 0.5896, 0.2141, 0.7688], ["O", 0.0043, 0.2007, 0.7834], ["Zr", 0.6212, 0.5823, 0.5936], ["O", 0.0671, 0.5308, 0.9011], ["O", 0.7728, 0.068, 0.8301], ["Y", 0.3676, 0.877, 0.7139], ["O", 0.7774, 0.8876, 0.6502], ["O", 0.7493, 0.8088, 0.4837], ["O", 0.7806, 0.9817, 0.5665], ["O", 0.2972, 0.4493, 0.9626], ["Y", 0.055, 0.2859, 0.5133], ["O", 0.6251, 0.6145, 0.9859], ["O", 0.0235, 0.5932, 0.6168], ["O", 0.4274, 0.007, 0.7697], ["Zr", 0.5525, 0.3553, 0.5225], ["O", 0.7732, 0.6377, 0.6491], ["Zr", 0.3997, 0.7875, 0.5949]]}, "definitions": "The barrier for holes is the channel's valence edge less the insulator's, and that for electrons is the insulator's conduction edge less the channel's. By our own rule, the glass's valence edge passes over one filled level for every 20 anions, which in oxides usually puts it 0.2 to 0.7 eV under the highest, and with nitrogen can put it further. Its conduction edge passes over up to as many empty levels that are spread over fewer than ten atoms.", "run_times": ["r²SCAN and HSE06 on the channel's crystal in our DFT code (8 atoms): 26 s on 16 vCPUs (Intel Xeon).", "melt, quench and vibrations of the glass with PET-MAD, 6 runs (87 atoms): 726 to 2,023 s each on 4 vCPUs (AMD EPYC, Intel Xeon).", "r²SCAN relaxation of the glass in our DFT code, 6 runs (87 atoms): 100 to 357 s each on 16 vCPUs (AMD EPYC, Intel Xeon).", "levels of the glass in our DFT code, once with HSE06 and twice with dielectric-dependent PBE0, 6 runs (87 atoms): 132 to 382 s each on 16 vCPUs (AMD EPYC).", "melt and quench of the insulator on the channel with PET-MAD, 10 runs (220 atoms): 819 to 1,612 s each on 16 vCPUs (AMD EPYC, Intel Xeon).", "r²SCAN relaxation of the stack in our DFT code, 10 runs (220 atoms): 90 to 190 s each on 16 vCPUs (AMD EPYC, Intel Xeon)."]}